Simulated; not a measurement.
{"formula": "SmGdO2S", "space_group": "P3m1", "property": "relaxed structure and formation energy", "method": {"name": "r²SCAN", "program": "our DFT code", "known_error": "On compounds of trivalent lanthanides with 4f in the core in our tests, it missed measured volumes by 1.5% and five formation enthalpies by 0.1 eV per atom on average. Its competing phases and elements may have used any of our builds. Put on one zero, their energies agreed within 0.13 meV per atom in nine of ten, but about one magnetic run in fifty ended in another state."}, "notes": ["A learned potential took the relaxation's first steps, and DFT finished it. No distortion of lower symmetry was looked for, except any that an order of spins or orbitals brings, so the crystal may be unstable against one.", "The hull is built from a list of measured and predicted phases of these elements, in the same method. Most of those were relaxed by a learned potential and then loosely by DFT, which in a few left the potential's cell as it was.", "A label such as O1 counts that element's sites, in the structure's order.", "Our list of phases has no other structure of this formula, so none was compared.", "Sm is calculated as trivalent, with its 4f electrons held in the core, so their moment and levels are left out. Its PAW file is pslibrary's, regenerated with an added f projector that was set by agreement with VASP.", "Holding 4f in the core leaves false steps in formation energy from one lanthanide to the next. In our tests against measurement, and relative to La₂O₃, the sesquioxides in plain r²SCAN are bound too weakly by 0.4 eV for each Pr, 0.25 for Nd and 0.1 for Sm, and too strongly by up to 0.1 for Tb to Er and 0.2 for Tm. Gd's and Lu's, with 4f in the valence, are 0.15 and 0.2 too weak on that scale. The steps are smaller in alloys. The energy above the hull mostly cancels these steps. A frozen 4f shell overstates the lanthanides' contraction. In our r²SCAN tests against measured cells, insulators' volumes were typically 2% too large with Pr or Nd and 1 to 2% too small with Dy to Tm, against 0.5% too large with Y, La or Lu. Sm's empty 4f level may really lie below the conduction band, and narrow the gap.", "Its gap is called direct or indirect in the zone of the magnetic cell, which is 4 times as large as the crystal's primitive cell and folds its bands.", "The gap in r²SCAN is usually too narrow, unless a real 4f level lies inside it.", "r²SCAN can choose the wrong magnetic order, or give one to a crystal that really has none."], "structure": {"cell": {"a": 3.877, "c": 6.702}, "sites": [["Sm", "1a", 0, 0, 0], ["Gd", "1b", "1/3", "2/3", 0.4367], ["O", "1a", 0, 0, 0.3496], ["O", "1b", "1/3", "2/3", 0.092], ["S", "1c", "2/3", "1/3", 0.7164]], "relaxed_in": "r²SCAN", "before_relaxation": {"source": "a calculated one from the Open Quantum Materials Database", "space_group": "P3m1", "cell": {"a": 3.867, "c": 6.679}, "sites": [["Sm", "1a", 0, 0, 0], ["Gd", "1b", "1/3", "2/3", 0.4381], ["O", "1a", 0, 0, 0.3522], ["O", "1b", "1/3", "2/3", 0.0932], ["S", "1c", "2/3", "1/3", 0.7174]]}}, "values": {"formation_energy_eV_per_atom": -3.435, "energy_above_hull_meV_per_atom": 1, "band_gap_eV": 3.28, "gap_is_direct": false, "least_direct_gap_eV": 3.43, "density_g_per_cm3": 7.07, "volume_Å3_per_atom": 17.45, "magnetic_order_without_the_4f_moments_of_Sm": "antiferromagnetic", "kind_of_order_is_decided_in_this_method": true, "net_moment_without_the_4f_moments_of_Sm_μB_per_formula_unit": 0.0, "dimensions_of_bonding": 3, "is_polar": true, "nearest_neighbours_Å": {"Gd–O": 2.31, "Sm–O": 2.32, "Gd–S": 2.92}, "neighbours": {"Sm": "4 O (3 at 2.32 and 1 at 2.34 Å) and 3 S at 2.94 Å", "Gd": "4 O at 2.31 Å and 3 S at 2.92 Å", "O1": "3 Gd at 2.31 Å and 1 Sm at 2.34 Å", "O2": "1 Gd at 2.31 Å and 3 Sm at 2.32 Å", "S": "3 Gd at 2.92 Å and 3 Sm at 2.94 Å"}, "shortest_distances_of_other_pairs_Å": {"Sm–Gd": 3.68, "Sm–Sm": 3.88, "Gd–Gd": 3.88}, "lowest_mixture_of_other_formulas": [{"formula": "Gd2O2S", "space_group": "P-3m1", "share_of_atoms": 0.5, "formation_energy_eV_per_atom": -3.422, "structure_is_from": "the Materials Project"}, {"formula": "Sm2O2S", "space_group": "P-3m1", "share_of_atoms": 0.5, "formation_energy_eV_per_atom": -3.451, "structure_is_from": "the Materials Project"}], "energy_above_that_mixture_meV_per_atom": 1}, "notes_on_the_results": {"notes": ["Through its 4 O and 3 S, Sm shares edges with 6 Sm and 6 Gd, and corners with 3 Gd. Through its 4 O and 3 S, Gd shares edges with 6 Sm and 6 Gd, and corners with 3 Sm.", "The formation energy is relative to rhombohedral Sm, ferromagnetic hcp Gd, O₂ molecules and orthorhombic S₈."]}, "run_times": {"relaxation_and_ground_state": ["The learned potential PET-OMat, first guess at the structure, which DFT may not use (5 atoms): 9 s on 4 vCPUs (AMD EPYC).", "Our DFT code, r²SCAN single point, 8 runs (spin-polarised): from 13 s (5 atoms, 144 k-points) to 36 s (5 atoms, 576 k-points) on 4 vCPUs (Intel Xeon), summing to 3.1 min.", "Our DFT code, r²SCAN single point, 4 runs (spin-polarised): from 19 s (20 atoms, 48 k-points, light settings) to 47 s (20 atoms, 144 k-points) on 16 vCPUs (Intel Xeon), summing to 1.9 min.", "Our DFT code, r²SCAN relaxation (5 atoms, 144 k-points, spin-polarised, 6 steps): 29 s on 4 vCPUs (Intel Xeon).", "Our DFT code, r²SCAN single point with band energies, 3 runs (20 atoms, 144 k-points, spin-polarised): from 65 s (bands at 28 k-points) to 1.8 min (bands at 66 k-points) on 16 vCPUs (Intel Xeon), summing to 4.1 min.", "Together these used 1.8 vCPU-hours."]}}